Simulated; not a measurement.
{"formula": "Ag3AuSe2", "space_group": "I4_132", "property": "point defect", "of": {"defect": "N on Se's site"}, "method": {"name": "r²SCAN supercell at one k-point, searched from several starting structures in PBEsol, corrected for its size, and set against HSE06's band edges", "program": "VASP 6.6.1, with our DFT code for the band edges and the permittivity, and pydefect 0.10.1 for the correction", "known_error": "Twenty-four acceptors' levels were 0.26 eV from measured ones on average, and mostly too deep; formation energies were 0.5 eV off for Schottky and Frenkel pairs, nearly all in halides, and a like calculation of neutral oxygen vacancies was 0.8 eV off."}, "notes": ["Charges from +1 to −1 were calculated, in a supercell of 48 atoms whose images lie 10.0 Å apart. There, at one mean-value k-point, away from Γ, VASP relaxed eight defect structures with PBEsol, and then, with r²SCAN, the best at each charge that the defect held. A relaxation stops, often at its first step in the second functional, once it is predicted to gain under 4 meV more in the first or 8 meV in the second, and that gain is counted. One that runs out of steps may have up to 50 meV left. The size correction (after Kumagai and Oba) uses a static permittivity of 21, from our DFT code's perturbation theory with r²SCAN. That functional gives this crystal a direct gap of only 0.43 eV, so the permittivity is a rough one, from a coarse k-mesh that avoids the points of high symmetry.", "Only the nearest neighbours are listed, so longer bonds may be left out.", "The remaining notes are on the crystal's structure and ground state.", "r²SCAN puts Cu's and Ag's filled d levels too high, so such a compound's gap is typically 0.6 to 1.1 eV too narrow, and can close."], "caution": "Some of these results are doubtful; see the notes after them.", "values": {"stable_charges": null, "transition_levels": null, "formation_energy_with_fermi_level_at_valence_band_top_eV": null, "formation_energy_with_fermi_level_in_mid_gap_eV": null}, "structure": {"cell": {"a": 10.036}, "sites": [["Ag", "24f", 0.3708, 0, 0.25], ["Au", "8a", 0.125, 0.125, 0.125], ["Se", "16e", 0.2675, 0.2675, 0.2675]], "relaxed_in": "r²SCAN", "starting_structure": "a measured one from the Crystallography Open Database"}, "ground_state": {"method": "r²SCAN", "program": "our DFT code", "energy_above_hull_meV_per_atom": 0, "magnetic_order": "none"}, "notes_on_the_results": {"notes": ["The band edges are HSE06's, by our DFT code, 0.9 eV apart. Aligned by the mean electrostatic potential, HSE06's valence-band top lies 0.37 eV below r²SCAN's, and its conduction-band bottom 0.12 eV above r²SCAN's, whose gap is 0.40 eV with the supercell's settings. These values leave out spin–orbit coupling, which widens the ground state's gap by 0.02 eV. Unless it is said below, a deep level stays put while those edges move, so its depth changes by that edge's shift.", "The defect's levels aren't settled, since at a charge of +1 the whole cell rearranged. Started from the same rearrangement, the perfect supercell gains nothing that matters in PBEsol, so the rearrangement is the defect's own, and reaches too far for this cell.", "The study goes on without counting those runs of the defect, so none of the numbers below is settled. That leaves no calculated state at a charge of +1, though one there may be stable. It may lie far lower, so any formation energy below may be far too high, and any charge beyond those that were calculated is a guess. As the Fermi level rises through the gap, the defect's charge goes from 0 to −1. (0/−1) is shallow: no deeper state of its hole was found, and a hydrogen-like model with a calculated band mass of 1.1 free-electron masses binds it by roughly 0.035 eV.", "At a charge of −1, it has 1 Au at 2.05 Å and 6 Ag at 2.17 to 2.88 Å, where Se had 1 Au at 2.48 Å and 6 Ag at 2.76 to 2.88 Å, and lies 0.4 Å off the site, and 2 Ag atoms have moved 1.0 to 1.2 Å towards the defect's site.", "Formation energy, not settled: 4.43 eV with the Fermi level in mid-gap (4.84 eV at the valence-band top and 3.99 eV at the conduction-band bottom), under the conditions of growth that favour the defect most, with chemical potentials, counted from the elements at 0 K, of −1.03 eV for N and −0.33 eV for Se, in equilibrium with N₂ gas at 1000 K and 1 bar and solid Ag₃Au from the Materials Project.", "At a charge of +1 at least one starting structure didn't settle, or rearranged the whole cell, and is left out.", "These further numbers aren't settled. A state at a charge of +1 isn't counted, since the whole cell rearranged. If it is counted, then by r²SCAN's own states, at +1, 0 and −1, the uncounted state at a charge of +1 misses being stable by 0.29 eV. A carrier in a wide orbital is counted from its band edge there, and moves with it from r²SCAN to HSE06. The energy of so spread a hole depends on the cell. At its one k-point, the perfect crystal's highest filled level lies 0.18 eV below the valence-band top.", "The remaining notes are on the crystal's structure and ground state.", "The ground state's band edges weren't searched for again with spin–orbit coupling, so its gap with that may be too wide."]}, "run_times": {"this_property": ["Our DFT code, HSE06 single point, 2 runs (24 atoms, 3×3×3 k-mesh): 1.7 min each on 16 vCPUs (AMD EPYC).", "Our DFT code, r²SCAN single point with band energies (24 atoms, 32 k-points, bands at 4 k-points): 22 s on 4 vCPUs (AMD EPYC).", "Our DFT code, r²SCAN DFPT permittivity and Born charges with their ground state (24 atoms, 3×3×3 k-mesh): 12 min on 16 vCPUs (AMD EPYC).", "Our DFT code, r²SCAN DFPT Γ-point phonons with their ground state (24 atoms, 3×3×3 k-mesh): 35 min on 16 vCPUs (AMD EPYC).", "pydefect, finite-size charge corrections, 8 runs: 2 to 3 s each on 4 vCPUs (AMD EPYC), summing to 20 s.", "Its runs, timed or not, include those on the perfect crystal, and any on an element, but not those behind its hull of competing phases."]}}